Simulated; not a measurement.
{"formula": "C13H14Br2", "space_group": "P-1", "property": "band gap under pressure", "method": {"name": "r²SCAN+rVV10, from cells of slightly less and more volume with the shape and atoms relaxed, at 0 K", "program": "dft", "known_error": "In our tests of r²SCAN on nine mostly stiff crystals without moments, the gap's dE/d ln V was on average 1.0 eV from the measured one and its dE/dP 7 meV per GPa, though a soft crystal's error per GPa can be many times that."}, "notes": ["Its molecules, chains or layers are only weakly bound to one another, so the modulus, and any slope per GPa, is rough.", "The remaining notes are on the crystal's structure and ground state.", "In a crystal of molecules, the gap in r²SCAN+rVV10 was typically 35 to 45% narrower than by G₀W₀ in our tests."], "caution": "Some of these results are doubtful; see the notes after them.", "structure": {"cell": {"a": 7.323, "b": 9.306, "c": 9.867, "alpha": 111.29, "beta": 96.14, "gamma": 100.04}, "sites": [["C", "2i", 0.0313, 0.2507, 0.0564], ["C", "2i", 0.0633, 0.6518, 0.8309], ["C", "2i", 0.1345, 0.4153, 0.1681], ["C", "2i", 0.1862, 0.6819, 0.7306], ["C", "2i", 0.1863, 0.6594, 0.5723], ["C", "2i", 0.2446, 0.6042, 0.8288], ["C", "2i", 0.259, 0.985, 0.7341], ["C", "2i", 0.2689, 0.8165, 0.6971], ["C", "2i", 0.3095, 0.4583, 0.8142], ["C", "2i", 0.3725, 0.0311, 0.2919], ["C", "2i", 0.3832, 0.0104, 0.1347], ["C", "2i", 0.4104, 0.6171, 0.9361], ["C", "2i", 0.4437, 0.9385, 0.7489], ["H", "2i", -0.0092, 0.2355, 0.9421], ["H", "2i", 0.0692, 0.1495, 0.0722], ["H", "2i", 0.0551, 0.6473, 0.5022], ["H", "2i", 0.1598, 0.5087, 0.1267], ["H", "2i", 0.2449, 0.4233, 0.2547], ["H", "2i", 0.2251, 0.372, 0.8461], ["H", "2i", 0.2129, 0.0476, 0.836], ["H", "2i", 0.2241, 0.0211, 0.6434], ["H", "2i", 0.2829, 0.5923, 0.5166], ["H", "2i", 0.3413, 0.0988, 0.0987], ["H", "2i", 0.3483, 0.8904, 0.0519], ["H", "2i", 0.3939, 0.6357, 0.0486], ["H", "2i", 0.3826, 0.4084, 0.7244], ["H", "2i", 0.4503, 0.3303, 0.0744], ["Br", "2i", 0.2786, 0.2092, 0.4114], ["Br", "2i", 0.2917, 0.8465, 0.3357]], "relaxed_in": "r²SCAN+rVV10", "starting_structure": "a measured one from the Crystallography Open Database"}, "values": {"gap_slope_with_pressure_meV_per_GPa": 6.5, "gap_slope_with_log_volume_eV": -0.06, "least_direct_gap_slope_with_log_volume_eV": 0.02, "hydrostatic_bulk_modulus_GPa": 8.7}, "ground_state": {"method": "r²SCAN+rVV10", "program": "dft", "energy_above_hull_meV_per_atom": 352, "band_gap_eV": 4.19, "magnetic_order": "none"}, "notes_on_the_results": {"notes": ["With 2% less and more volume (steps of 0.02 in ln V), and the shape and atoms relaxed, the pressure changes by +0.19 and −0.16 GPa, which is a bulk modulus of 8.7 GPa. Each 1% of volume changes a by 0.29%, b by 0.33% and c by 0.32%, and the angles too.", "The r²SCAN+rVV10 gap changes by +2 meV when squeezed and by 0 meV when stretched, so dE/d ln V is −0.06 eV and dE/dP is 6.5 meV per GPa. The two sides differ, so that slope is rough.", "The least direct gap changes by +1 meV when squeezed and by +1 meV when stretched, so its dE/d ln V is 0.02 eV and its dE/dP is −2.1 meV per GPa. The two sides differ, so that slope is rough.", "A slope of under 1 eV in the volume is within the method's error, so even its sign is unsure.", "The remaining notes are on the crystal's structure and ground state.", "Its volume ends 6% smaller than in the measured structure from which it began. The calculation leaves out thermal and zero-point expansion."]}, "run_times": {"this_property": ["r²SCAN+rVV10 relaxation in a fixed cell, 11 runs (58 atoms, 80 k-points): from 18 s (2 steps) to 4.3 min (9 steps) on 16 vCPUs, summing to 16 min.", "r²SCAN+rVV10 single point with band energies, 3 runs (58 atoms, bands at 68 k-points): from 29 s (24 k-points) to 37 s (18 k-points) on 16 vCPUs (Intel Xeon), summing to 99 s.", "Together these used 4.7 vCPU-hours."]}}